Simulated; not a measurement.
{"series": "the step X–H → bare X + H on a nearby anion (X is the site's own atom), at the dangling bonds in a stack of SiO₂ on the polar faces of 4H-SiC (model 3)", "what_changes": "the site", "about": "These values are gathered from the members' own records, and the series may have further members that aren't given here. A pair of members is compared in the methods that have both. The methods disagree on it if two put it in opposite orders, each by more than any stated margin, and it's otherwise too close to tell if one is within that margin. Signs are counted likewise. A percentage is null where the mean size is within the margin. Agreement between methods doesn't show that they're right.", "quantities": [{"quantity": "the barrier from the start, in eV", "methods_and_checks": ["Plane-wave PAW DFT, with waves that fade out about a cutoff of 510 eV and end at 561, the one k-point (¼, ¼, ¼) and 0.01 eV of Gaussian smearing. A learned potential proposed each route, and r²SCAN and HSE06 each relaxed its ends and its elastic band, unless a member's note says otherwise. The other hybrids are single points on HSE06's path, and the other functionals on r²SCAN's. Each member has its own lowest route, so the partner atoms can differ, as well as what the series changes. A route has a start and an end. Each is this route's own local minimum, with the reactants or the products side by side, and their lowest form can lie well under it. Against 10 measured activation energies of H₂'s reaction with dangling bonds and of the H's loss, with zero-point terms, HSE06 was 0.35 eV off on average (16% of their size). That missed our marks, but beat predicting no change between like cases. The others' mean misses were: HISS 0.36 eV (17%), r²SCAN 0.39 eV (18%). At the Si and Ge of a channel, its barriers counted from H₂ in the gas were on average 0.33 eV too low (21%), and its energies to free an H atom 0.48 eV too high (18%). Some of the measured barriers count from H₂ dissolved in the oxide, which could move that first error by 0.1 eV (6%) either way. Those are all in Si, SiGe, SiC or SiO₂, and no other material's, passivant's or step's energy was checked."], "members": [{"member": "a dangling bond on C, backed by three Si, at H186, 0.8 Å into the 4H-SiC from interface 2, the C face, (000-1), of 4H-SiC under SiO₂", "note": "In HSE06 and r²SCAN the end lies under 0.03 eV below the top, and so is hardly a minimum.", "HSE06": 2.99, "HISS": 3.12, "r²SCAN": 2.98, "RPBE": 2.86}, {"member": "a dangling bond on Si, backed by three C, at H183, 0.6 Å into the 4H-SiC from interface 1, the Si face, (0001), of 4H-SiC under SiO₂", "HSE06": 3.27, "HISS": 3.54, "r²SCAN": 3.3, "RPBE": 3.05}], "agreement": {"margin": 0.05, "all methods": {"on_each_member's_sign": {"agree": 2, "disagree": 0}, "on_each_pair's_order": {"agree": 1, "disagree": 0}}, "HISS against HSE06": {"on_each_member's_sign": {"agree": 2, "disagree": 0}, "on_each_pair's_order": {"agree": 1, "disagree": 0}, "mean_difference": 0.2, "mean_absolute_difference_as_percent_of_the_mean_size": 6.4, "mean_absolute_difference_in_changes_between_members_as_percent_of_their_mean_size": 50.0}, "r²SCAN against HSE06": {"on_each_member's_sign": {"agree": 2, "disagree": 0}, "on_each_pair's_order": {"agree": 1, "disagree": 0}, "mean_difference": 0.01, "mean_absolute_difference_as_percent_of_the_mean_size": 0.6, "mean_absolute_difference_in_changes_between_members_as_percent_of_their_mean_size": 14.3}, "RPBE against HSE06": {"on_each_member's_sign": {"agree": 2, "disagree": 0}, "on_each_pair's_order": {"agree": 1, "disagree": 0}, "mean_difference": -0.175, "mean_absolute_difference_as_percent_of_the_mean_size": 5.6, "mean_absolute_difference_in_changes_between_members_as_percent_of_their_mean_size": 32.1}}}, {"quantity": "the reverse barrier, in eV", "methods_and_checks": ["Plane-wave PAW DFT, with waves that fade out about a cutoff of 510 eV and end at 561, the one k-point (¼, ¼, ¼) and 0.01 eV of Gaussian smearing. A learned potential proposed each route, and r²SCAN and HSE06 each relaxed its ends and its elastic band, unless a member's note says otherwise. The other hybrids are single points on HSE06's path, and the other functionals on r²SCAN's. Each member has its own lowest route, so the partner atoms can differ, as well as what the series changes. A route has a start and an end. Each is this route's own local minimum, with the reactants or the products side by side, and their lowest form can lie well under it. Against 10 measured activation energies of H₂'s reaction with dangling bonds and of the H's loss, with zero-point terms, HSE06 was 0.35 eV off on average (16% of their size). That missed our marks, but beat predicting no change between like cases. The others' mean misses were: HISS 0.36 eV (17%), r²SCAN 0.39 eV (18%). At the Si and Ge of a channel, its barriers counted from H₂ in the gas were on average 0.33 eV too low (21%), and its energies to free an H atom 0.48 eV too high (18%). Some of the measured barriers count from H₂ dissolved in the oxide, which could move that first error by 0.1 eV (6%) either way. Those are all in Si, SiGe, SiC or SiO₂, and no other material's, passivant's or step's energy was checked."], "members": [{"member": "a dangling bond on C, backed by three Si, at H186, 0.8 Å into the 4H-SiC from interface 2, the C face, (000-1), of 4H-SiC under SiO₂", "note": "In HSE06 and r²SCAN the end lies under 0.03 eV below the top, and so is hardly a minimum.", "HSE06": 0.03, "HISS": 0.01, "r²SCAN": 0.02, "RPBE": 0.04}, {"member": "a dangling bond on Si, backed by three C, at H183, 0.6 Å into the 4H-SiC from interface 1, the Si face, (0001), of 4H-SiC under SiO₂", "HSE06": 0.08, "HISS": 0.13, "r²SCAN": 0.03, "RPBE": 0.0}], "agreement": {"margin": 0.05, "all methods": {"on_each_member's_sign": {"agree": 0, "disagree": 0, "too_close_to_tell": 2}, "on_each_pair's_order": {"agree": 0, "disagree": 0, "too_close_to_tell": 1}}, "HISS against HSE06": {"on_each_member's_sign": {"agree": 1, "disagree": 0, "too_close_to_tell": 1}, "on_each_pair's_order": {"agree": 0, "disagree": 0, "too_close_to_tell": 1}, "mean_difference": 0.015, "mean_absolute_difference_as_percent_of_the_mean_size": 63.6, "mean_absolute_difference_in_changes_between_members_as_percent_of_their_mean_size": null}, "r²SCAN against HSE06": {"on_each_member's_sign": {"agree": 0, "disagree": 0, "too_close_to_tell": 2}, "on_each_pair's_order": {"agree": 0, "disagree": 0, "too_close_to_tell": 1}, "mean_difference": -0.03, "mean_absolute_difference_as_percent_of_the_mean_size": 54.5, "mean_absolute_difference_in_changes_between_members_as_percent_of_their_mean_size": null}, "RPBE against HSE06": {"on_each_member's_sign": {"agree": 0, "disagree": 0, "too_close_to_tell": 2}, "on_each_pair's_order": {"agree": 0, "disagree": 0, "too_close_to_tell": 1}, "mean_difference": -0.035, "mean_absolute_difference_as_percent_of_the_mean_size": 81.8, "mean_absolute_difference_in_changes_between_members_as_percent_of_their_mean_size": null}}}, {"quantity": "the reaction energy, in eV", "methods_and_checks": ["Plane-wave PAW DFT, with waves that fade out about a cutoff of 510 eV and end at 561, the one k-point (¼, ¼, ¼) and 0.01 eV of Gaussian smearing. A learned potential proposed each route, and r²SCAN and HSE06 each relaxed its ends and its elastic band, unless a member's note says otherwise. The other hybrids are single points on HSE06's path, and the other functionals on r²SCAN's. Each member has its own lowest route, so the partner atoms can differ, as well as what the series changes. A route has a start and an end. Each is this route's own local minimum, with the reactants or the products side by side, and their lowest form can lie well under it. Against 10 measured activation energies of H₂'s reaction with dangling bonds and of the H's loss, with zero-point terms, HSE06 was 0.35 eV off on average (16% of their size). That missed our marks, but beat predicting no change between like cases. The others' mean misses were: HISS 0.36 eV (17%), r²SCAN 0.39 eV (18%). At the Si and Ge of a channel, its barriers counted from H₂ in the gas were on average 0.33 eV too low (21%), and its energies to free an H atom 0.48 eV too high (18%). Some of the measured barriers count from H₂ dissolved in the oxide, which could move that first error by 0.1 eV (6%) either way. Those are all in Si, SiGe, SiC or SiO₂, and no other material's, passivant's or step's energy was checked."], "members": [{"member": "a dangling bond on C, backed by three Si, at H186, 0.8 Å into the 4H-SiC from interface 2, the C face, (000-1), of 4H-SiC under SiO₂", "note": "In HSE06 and r²SCAN the end lies under 0.03 eV below the top, and so is hardly a minimum.", "HSE06": 2.96, "HISS": 3.11, "r²SCAN": 2.96, "RPBE": 2.83}, {"member": "a dangling bond on Si, backed by three C, at H183, 0.6 Å into the 4H-SiC from interface 1, the Si face, (0001), of 4H-SiC under SiO₂", "HSE06": 3.19, "HISS": 3.41, "r²SCAN": 3.27, "RPBE": 3.04}], "agreement": {"margin": 0.05, "all methods": {"on_each_member's_sign": {"agree": 2, "disagree": 0}, "on_each_pair's_order": {"agree": 1, "disagree": 0}}, "HISS against HSE06": {"on_each_member's_sign": {"agree": 2, "disagree": 0}, "on_each_pair's_order": {"agree": 1, "disagree": 0}, "mean_difference": 0.185, "mean_absolute_difference_as_percent_of_the_mean_size": 6.0, "mean_absolute_difference_in_changes_between_members_as_percent_of_their_mean_size": 30.4}, "r²SCAN against HSE06": {"on_each_member's_sign": {"agree": 2, "disagree": 0}, "on_each_pair's_order": {"agree": 1, "disagree": 0}, "mean_difference": 0.04, "mean_absolute_difference_as_percent_of_the_mean_size": 1.3, "mean_absolute_difference_in_changes_between_members_as_percent_of_their_mean_size": 34.8}, "RPBE against HSE06": {"on_each_member's_sign": {"agree": 2, "disagree": 0}, "on_each_pair's_order": {"agree": 1, "disagree": 0}, "mean_difference": -0.14, "mean_absolute_difference_as_percent_of_the_mean_size": 4.6, "mean_absolute_difference_in_changes_between_members_as_percent_of_their_mean_size": 8.7}}}, {"quantity": "the top's height over the separated reactants, with the site neutral, any molecule in the gas and any carrier at the band edge of 4H-SiC, in eV", "methods_and_checks": ["Plane-wave PAW DFT, with waves that fade out about a cutoff of 510 eV and end at 561, the one k-point (¼, ¼, ¼) and 0.01 eV of Gaussian smearing. A learned potential proposed each route, and r²SCAN and HSE06 each relaxed its ends and its elastic band, unless a member's note says otherwise. The other hybrids are single points on HSE06's path, and the other functionals on r²SCAN's. Each member has its own lowest route, so the partner atoms can differ, as well as what the series changes. A route has a start and an end. Each is this route's own local minimum, with the reactants or the products side by side, and their lowest form can lie well under it. Against 10 measured activation energies of H₂'s reaction with dangling bonds and of the H's loss, with zero-point terms, HSE06 was 0.35 eV off on average (16% of their size). That missed our marks, but beat predicting no change between like cases. The others' mean misses were: HISS 0.36 eV (17%), r²SCAN 0.39 eV (18%). At the Si and Ge of a channel, its barriers counted from H₂ in the gas were on average 0.33 eV too low (21%), and its energies to free an H atom 0.48 eV too high (18%). Some of the measured barriers count from H₂ dissolved in the oxide, which could move that first error by 0.1 eV (6%) either way. Those are all in Si, SiGe, SiC or SiO₂, and no other material's, passivant's or step's energy was checked."], "members": [{"member": "a dangling bond on C, backed by three Si, at H186, 0.8 Å into the 4H-SiC from interface 2, the C face, (000-1), of 4H-SiC under SiO₂", "note": "In HSE06 and r²SCAN the end lies under 0.03 eV below the top, and so is hardly a minimum.", "HSE06": 2.99, "HISS": 3.12, "r²SCAN": 2.98, "RPBE": 2.86}, {"member": "a dangling bond on Si, backed by three C, at H183, 0.6 Å into the 4H-SiC from interface 1, the Si face, (0001), of 4H-SiC under SiO₂", "HSE06": 3.27, "HISS": 3.54, "r²SCAN": 3.3, "RPBE": 3.04}], "agreement": {"margin": 0.05, "all methods": {"on_each_member's_sign": {"agree": 2, "disagree": 0}, "on_each_pair's_order": {"agree": 1, "disagree": 0}}, "HISS against HSE06": {"on_each_member's_sign": {"agree": 2, "disagree": 0}, "on_each_pair's_order": {"agree": 1, "disagree": 0}, "mean_difference": 0.2, "mean_absolute_difference_as_percent_of_the_mean_size": 6.4, "mean_absolute_difference_in_changes_between_members_as_percent_of_their_mean_size": 50.0}, "r²SCAN against HSE06": {"on_each_member's_sign": {"agree": 2, "disagree": 0}, "on_each_pair's_order": {"agree": 1, "disagree": 0}, "mean_difference": 0.01, "mean_absolute_difference_as_percent_of_the_mean_size": 0.6, "mean_absolute_difference_in_changes_between_members_as_percent_of_their_mean_size": 14.3}, "RPBE against HSE06": {"on_each_member's_sign": {"agree": 2, "disagree": 0}, "on_each_pair's_order": {"agree": 1, "disagree": 0}, "mean_difference": -0.18, "mean_absolute_difference_as_percent_of_the_mean_size": 5.8, "mean_absolute_difference_in_changes_between_members_as_percent_of_their_mean_size": 35.7}}}]}